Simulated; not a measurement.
{"formula": "ZrIrZn11", "space_group": "C2/m", "property": "orbital make-up of the electronic states", "method": {"name": "r²SCAN, with Löwdin's projections of the states", "program": "our DFT code", "known_error": "In our tests on 61 crystals, our DFT code and VASP agreed within 0.05 eV on a centre and 1 point on a share nine times in ten, but another choice of orbitals often changes a share by 10 to 60% of itself, and typically moves a centre by 0.1 eV, or by 0.3 for an early metal's d and 0.7 for a metal's p."}, "notes": ["Our DFT code projects the states on free atoms' orbitals, made orthogonal by Löwdin's method, and our own script averages over energy, so counts and shares are approximate.", "A shell's centre is the mean energy of the middle 80% of its filled states, over all its element's atoms, and its marks are the means around their 10% and 90% points. Its count includes its share of the bonds, so a formally empty shell has one too.", "In our tests against measurement (in arXiv:1505.05245 and arXiv:2007.11150), r²SCAN put the d states of Zn and Cd 1.6 to 3.2 eV too high.", "Energies are from the Fermi level, and states are counted down to −12 eV, or −17 for Zr 4d and Zn 3d. A shell may have gaps between its marks, so its centre is a mean and needn't be a level. Weight in a distant band can pull a mark far out, and the centre too.", "Densities of states are of both spins, and are converged to about 5%, except beside narrow peaks and in dips. Those at the Fermi level are averaged over about 0.1 eV, so beside a steep edge they take in its tail.", "These states are calculated without spin–orbit coupling, which would split Ir 5d."], "caution": "Some of these results are doubtful; see the notes after them.", "structure": {"cell": {"a": 5.067, "b": 12.367, "c": 6.551, "beta": 111.43}, "sites": [["Zr", "2a", 0, 0, 0], ["Ir", "2c", 0, 0, 0.5], ["Zn", "2d", 0, 0.5, 0.5], ["Zn", "4e", 0.25, 0.25, 0], ["Zn", "8j", 0.102, 0.3939, 0.2095], ["Zn", "8j", 0.1589, 0.1744, 0.3515]], "relaxed_in": "r²SCAN", "starting_structure": "a calculated one from the Alexandria database"}, "values": {"filled_shells": {"Zr 4d": {"electrons_per_atom": 3.7, "centre_eV": -1.92, "lower_mark_eV": -6.1, "upper_mark_eV": -0.3}, "Ir 5d": {"electrons_per_atom": 8.6, "centre_eV": -2.93, "lower_mark_eV": -5.9, "upper_mark_eV": -1.1}, "Zn 3d": {"electrons_per_atom": 10.0, "centre_eV": -7.74, "lower_mark_eV": -8.5, "upper_mark_eV": -7.1}}, "states_at_the_fermi_level_per_eV_per_atom": 0.29, "mean_states_per_eV_per_atom_in_ranges_from_the_fermi_level": {"−1.5 to 0 eV": 0.4, "−0.3 to 0 eV": 0.33, "0 to 0.3 eV": 0.3, "0 to 1.5 eV": 0.29}, "shares_at_the_fermi_level_percent": {"Zr 4d": 31, "Ir 5d": 13, "Zn 3d": 2, "the rest": 53}, "states_at_the_fermi_level_per_eV_per_atom_of_its_element": {"Zr 4d": 1.17, "Ir 5d": 0.5, "Zn 3d": 0.009}}, "ground_state": {"method": "r²SCAN", "program": "our DFT code", "energy_above_hull_meV_per_atom": 58, "magnetic_order": "none"}, "notes_on_the_results": {"notes": ["Within 1.5 eV of the Fermi level the density of states, per eV and atom and averaged over about 0.1 eV, is highest (0.48) at −1.05 eV. Within 1.5 eV of the Fermi level it is lowest (0.24) at +1.30 eV.", "The rest of the states lies in shells that aren't named, such as most elements' outer s, or in no orbital, as between the atoms. At the Fermi level it is so large that the named shells are a poor description. Most metals' empty p shells aren't projected on, so their neighbours' counts and shares take in part of that weight."]}, "run_times": {"this_property": ["Our DFT code, r²SCAN single point with density of states (13 atoms, 384 k-points, 2,475-point k-mesh for the density of states): 78 s on 16 vCPUs (Intel Xeon)."]}}